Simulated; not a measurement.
{"formula": "La4RuIn", "space_group": "F-43m", "property": "electric field gradients and quadrupole couplings", "method": {"name": "r²SCAN", "program": "dft", "known_error": "In our tests on 74 crystals, 83 quadrupole couplings of various elements lay typically 10% from the measured ones, and within 25% four times in five, though small ones can be far off."}, "notes": ["The gradients are for atoms at rest. Vzz is the tensor's principal value of largest size. A coupling is the size of eQVzz/h, for the isotope's tabulated quadrupole moment Q (Stone, IAEA, INDC(NDS)-0833, 2021). A site's number counts its element's sites in the structure's order.", "Spin–orbit coupling is left out, which can move the gradients at and beside In. In our tests it moved some heavy elements' by next to nothing, and Bi's in Bi₂Se₃ by over half.", "At La1, La2, La3 and Ru, a coarser mesh of k-points may change the gradient by up to a quarter, or by 0.04 × 10²¹ V/m² where it is small."], "caution": "Some of these results are doubtful; see the notes after them.", "values": {"sites": {"La1": {"Vzz_1e21_V_per_m2": -9.36, "asymmetry": 0.0, "isotope": "139La", "quadrupole_coupling_size_MHz": 46.6, "highest_NQR_line_MHz": 9.99}, "La2": {"Vzz_1e21_V_per_m2": -4.82, "asymmetry": 0.38, "isotope": "139La", "quadrupole_coupling_size_MHz": 24.0, "highest_NQR_line_MHz": 5.07}, "La3": {"Vzz_1e21_V_per_m2": 8.69, "asymmetry": 0.8, "isotope": "139La", "quadrupole_coupling_size_MHz": 43.3, "highest_NQR_line_MHz": 8.64}, "Ru": {"Vzz_1e21_V_per_m2": 7.12, "asymmetry": 0.0, "isotope": "101Ru", "quadrupole_coupling_size_MHz": 79.2, "highest_NQR_line_MHz": 23.8}, "In": {"Vzz_1e21_V_per_m2": 7.0, "asymmetry": 0.0, "Vzz_axis": "along ⟨111⟩", "isotope": "115In", "quadrupole_coupling_size_MHz": 131, "highest_NQR_line_MHz": 21.8}}}, "structure": {"cell": {"a": 14.231}, "sites": [["La", "16e", 0.0966, 0.0966, 0.0966], ["La", "24f", 0.3081, 0, 0], ["La", "24g", 0.5591, 0.25, 0.25], ["Ru", "16e", 0.8857, 0.8857, 0.8857], ["In", "16e", 0.3295, 0.3295, 0.3295]], "relaxed_in": "r²SCAN", "starting_structure": "a calculated one from the Alexandria database"}, "ground_state": {"method": "r²SCAN", "program": "dft", "energy_above_hull_meV_per_atom": 9, "magnetic_order": "none"}, "notes_on_the_results": {"notes": ["Among the atoms of In, Vzz lies along 4 different directions.", "By Löwdin's projections, In's p orbital along the axis of Vzz holds 0.69 electrons, and the two across it 0.78 each on average. These counts move charge from anions to cations, so they compare only between sites with like neighbours, and to about 0.03 electron. In our tests an imbalance of under 0.2 electron followed the gradient poorly.", "Where the asymmetry is near 1, Vzz's sign and axis say little."]}, "run_times": {"this_property": ["r²SCAN single point with electric field gradients (24 atoms, 7×7×7 k-mesh): 18 s on 16 vCPUs (AMD EPYC).", "r²SCAN single point with electric field gradients (24 atoms, 5×5×5 k-mesh): 64 s on 4 vCPUs (Intel Xeon).", "r²SCAN single point (24 atoms, 5×5×5 k-mesh): 2.2 min on 4 vCPUs (Intel Xeon).", "Together these used 18 vCPU-minutes."]}}